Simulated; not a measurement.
{"formula": "SrNiIn4", "space_group": "Cmcm", "property": "vacancy", "of": {"defect": "Sr vacancy", "charge": 0}, "method": {"name": "r²SCAN supercell, relaxed in a fixed cell", "program": "dft", "known_error": "In 25 pure metals the vacancy's energy was 0.3 eV from the measured one on average and up to 1.1 eV off; no alloy or metallic compound was checked, and of magnetic compounds only two oxides, whose O vacancies were 0.3 and 0.9 eV too high."}, "notes": ["It is in a supercell of 48 atoms that repeats every 10.9 Å.", "In the compound the chemical potential of Sr is at most its element's, and wherever it is lower, the vacancy costs less by as much."], "values": {"formation_energy_with_its_atom_put_in_its_element_eV": 2.62, "the_same_with_no_atom_moved_eV": 2.9, "element_as": "fcc Sr (space group Fm-3m, ferromagnetic in r²SCAN, unlike the real metal; the moments lower that metal by about 8 meV per Sr atom)", "change_of_net_moment_muB": 0.0}, "structure": {"cell": {"a": 4.488, "b": 17.168, "c": 7.316}, "sites": [["Sr", "4c", 0, 0.3797, 0.25], ["Ni", "4c", 0, 0.7256, 0.25], ["In", "4a", 0, 0, 0], ["In", "4c", 0, 0.5769, 0.25], ["In", "8f", 0, 0.1906, 0.0502]], "relaxed_in": "r²SCAN", "starting_structure": "a calculated one from the Materials Project"}, "ground_state": {"method": "r²SCAN", "program": "dft", "energy_above_hull_meV_per_atom": 16, "magnetic_order": "none"}, "notes_on_the_results": {"notes": ["Relaxing moves the nearest atoms: 13 In by 0.04 to 0.18 Å inwards; 2 Ni by 0.07 Å outwards.", "A learned potential (PET-OMat) gave DFT its first guess, and found no other low minimum by pushing the atoms around this vacancy."]}, "run_times": {"this_property": ["The learned potential PET-OMat, relaxations of a supercell with a vacancy (47 atoms, 1 defect position): 25 s on 16 vCPUs (AMD EPYC).", "r²SCAN relaxation in a fixed cell, 2 runs (18 k-points, 4 steps): 63 s (47 atoms) and 65 s (48 atoms) on 16 vCPUs (Intel Xeon).", "r²SCAN single point, 5 runs: from 34 s (47 atoms, 18 k-points) to 2.6 min (47 atoms, 140 k-points) on 16 vCPUs, summing to 7.0 min.", "r²SCAN single point (12 atoms, 72 k-points): 24 s on 4 vCPUs (Intel Xeon).", "Together these used 2.6 vCPU-hours.", "Its runs, timed or not, include those on the perfect crystal, but not any shared ones behind its element's energy."]}}